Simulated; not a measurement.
{"film": "amorphous InGaZnO₄ of low density (5.24 g/cm³)", "defect": "one H in an oxygen vacancy", "series": "Single H atoms in oxygen vacancies in amorphous InGaZnO₄ of low density (5.24 g/cm³), from site to site", "method": "Plane-wave PAW DFT in our DFT code, at the one k-point (¼, ¼, ¼) and at the film's own fixed lattice. r²SCAN found the structures, with the middle of a smooth cutoff at 330 eV in the searches and then at 540 eV. HSE06, DD-PBE0 and HISS are single points at those structures, at 510 eV. DD-PBE0 has 1/ε∞ = 0.307 of exact exchange, by the film's calculated ε∞, and HISS is a double range-separated hybrid. An even number of electrons was relaxed without spin, and then tested for a lower magnetic state in r²SCAN, but in the hybrids only at saddles with a narrow gap. \"HSE06, relaxed\" is no single point, but has each structure converged again in HSE06. At each charge DFT relaxed starting structures about the site, and for a full shell that stayed there a learned potential proposed more. The lowest form at the site was taken, which needn't be the lowest in the cell. Where hops were searched, it then settled, step by step, into any lower minimum that it reaches with its electrons kept, either over less than 0.2 eV or, if that minimum is no hop away, by a way no higher than its lowest hop. Values are for the settled form unless they say otherwise. Only forms with the H on metal were searched, and a hydroxyl beside trapped electrons may lie lower. Further electrons count as the defect's if a metal within 4.2 Å of the H has a good share of them, so their trap may be a new bond beside it. Some starts at −1 moved metals or an O by 1 to 3 Å to make room for one, and how fast such a form arises is unknown. The learned potential followed up only the first round of those starts, and only where that gave a new or lower form. A formation energy has the Fermi level at the conduction edge, counts O from ½O₂ and H from ½H₂ at rest, and has Kumagai and Oba's correction for a charge's images. A level (q/q′) is the Fermi level at which those charges tie. Levels are counted from the same method's conduction edge in the perfect cell, with its atoms at rest, so a negative one is in the gap and a positive one in the band. That edge is at Γ, from a 2×2×2 mesh. Electrons that spread over more than a quarter of the atoms are the band's, and give no value. Atoms' shares and charges, lengths and harmonic wavenumbers are r²SCAN's. A free energy adds the ideal gas and three modes for each atom that comes or goes, and no other change in the film's vibrations or edges. To see whether the glass itself had relaxed, each full shell's form was undone, with any missing O put back in the best of up to 25 holes. A form one hop away wasn't, and may include such a gain. It's the end of one of the lowest few hops, and others may end lower. In, Ga and Zn count as bonded to O within 2.65, 2.35 and 2.5 Å, and to H within 2.45, 2.2 and 2.25. A bond to O is broken or made if it passes that by 0.15 Å on both sides. Coordinates are in Å from the O, the vacant site, the H or the middle of two H.", "film's_making": "The film is modelled by 8 cubic, periodic and stoichiometric cells of 168 atoms, with no surface and no hydrogen of their own. A learned potential cooled each from a melt, at 10 K/ps from 1,900 to 700 K, in a swollen box that it then released, which left it less dense, with wider voids. r²SCAN relaxed the cells to zero pressure, though a cube keeps a shear stress of about 1 GPa, and aged them: it put a vacancy (neutral, and +2) or a proton at each O, or a hydride beside each metal atom, relaxed, undid that and relaxed again, and kept any form that was over 0.04 eV lower with no O–O or metal–metal bond. A wider search can still find lower ones. A sputtered or ALD film isn't made so, and its structure may differ.", "known_errors": "At 34 sites r²SCAN's search was repeated with twice the effort and another seed. Of their 60 forms, 49 kept their energy within 0.05 eV. Seven came out lower, by up to 0.4 eV (about 30% of r²SCAN's gap), and four higher, by up to 0.75. Forms in five compositions were relaxed again in cells eight times as large, in r²SCAN at the lower cutoff and with no new search. Some bare vacancies then gave their electrons to the band, and fell by 0.4 to 1.5 eV (30% of r²SCAN's gap or more), so the small cell can hold forms that a film wouldn't. They were all three neutral ones whose filled level lay within 0.3 eV of the conduction edge, three of 13 from there to 0.7, and seven of nine at +1 within 0.6, but none of 13 deeper forms. With electrons kept at the defect, 39 levels moved by 0.05 eV (root mean square; 4% of that gap), and 81 formation energies by 0.06, but 20 others, in which more than five atoms move over 0.5 Å, by 0.18 (15%). At the same structures, 16 r²SCAN levels differed in VASP by 0.04 eV, and 40 formation energies by 0.07 (root mean squares; 3 and 5% of the gap). From each method's conduction edge, 29 levels lay on average 0.57 eV higher in r²SCAN than in the RPA with G₀W₀'s edge, and 0.40 higher in HSE06 (19 and 14% of G₀W₀'s gap). DD-PBE0's and HISS's differed from the RPA's by 2 and 5% of it (root mean squares), though their gaps are 17% wider. Those tests were made before starts that rearrange the film were added at −1. With about twice the starts, that form's energy then stayed within 0.05 eV at 11 of 16 sites, fell at two, by up to 0.7 eV (about half of r²SCAN's gap), and rose at three, by up to 0.5. In cells eight times as large, 20 forms with two electrons trapped beside one H were relaxed again too. Five of the nine whose filled level lay over r²SCAN's conduction edge or within 0.3 eV of it gave them to the band, but none of 11 deeper ones. With their electrons kept, their levels moved by 0.05 eV (root mean square; 3% of r²SCAN's gap). ", "lab_check": "We found no measured thermodynamic level or formation energy of this defect in an amorphous film, so those and their trends with composition are unchecked. In crystalline ZnO, r²SCAN makes H on an O site a shallow donor, as is observed. Five of hydrogen's harmonic wavenumbers in crystalline ZnO and In₂O₃ were 5.3% from measured ones in r²SCAN (root mean square, with the stretches' anharmonicity taken out), which just misses our bar of 5%. This defect's two were 8% low and 5% high. HSE06's gap of amorphous InGaZnO₄ is 21% under measured ones, and DD-PBE0's and HISS's are 8 to 9% over.", "cell": {"atoms": "In24 Ga24 Zn24 O96", "side_Å": 13.34, "film's_density_g/cm³": 5.24}, "site": "cell 8, site 78 (GaZn2), an O that was chosen at random, apart from its cell's others", "that_O_in_the_perfect_film": {"its_metals_(and_how_many_O_each_has)": "Ga at 1.83 Å (4 O), Zn at 1.94 Å (4 O), Zn at 1.96 Å (4 O)", "Bader_charge_e": -1.3, "electron's_potential_energy_over_the_mean_at_O_eV": 0.21, "atoms_within_3.5_Å_xyz": "O 0.00 0.00 0.00; Ga 1.35 -0.17 1.22; Zn -1.68 0.96 -0.13; Zn -0.83 -1.70 -0.52; O -2.54 -0.67 -1.11; O 1.36 1.41 2.16; O 1.15 -1.80 2.03; Zn 0.59 2.82 0.87; O 3.07 -0.37 0.49; O -2.73 0.75 1.54; O -0.55 -2.06 -2.43; O -0.02 3.14 -1.18; O 2.35 1.95 -1.43; O -1.57 -2.94 0.81"}, "cell's_gap_eV": {"r²SCAN": 1.46, "HSE06": 2.59, "DD-PBE0": 3.84, "HISS": 3.47, "HSE06, relaxed": 2.65}, "calculated_static_permittivity_in_the_correction": 10.0, "charges": [{"charge": "+1", "starting_structures": "28", "hydrogen_is": "H on metal", "hydrogen": [{"nearest_O_Å": 2.399, "its_metals": "Ga at 1.65 Å (3 O), Zn at 1.74 Å (3 O)", "Bader_charge_e": -0.44}], "from_the_chosen_site_Å": 0.7, "film's_change": {"furthest_move": "O by 1.80 Å", "move_over_0.5_Å": "10 O, 1 Ga, 3 Zn and 2 In", "bonds_broken": "1 In–O, 2 Ga–O and 4 Zn–O", "bonds_made": "1 In–O, 2 Ga–O and 3 Zn–O"}, "atoms_within_3.5_Å_xyz": "H 0.00 0.00 0.00; Ga 1.24 0.32 1.03; Zn -1.04 -1.22 -0.68; O -0.17 2.29 -0.69; Zn -1.93 1.68 -0.29; O 1.17 -1.29 1.92; O -2.63 -0.02 -1.19; O 2.89 0.25 0.15; O -0.67 -1.32 -2.57; O 1.20 1.90 1.97; O -1.72 -2.37 0.71; Zn 1.77 -2.72 0.68; O 1.88 -2.53 -1.27; O -2.81 1.40 1.41; In -0.54 -2.19 2.64", "H's_wavenumbers_cm⁻¹": [1700, 904, 498], "formation_energy_eV": {"r²SCAN": 2.99, "HSE06": 3.12, "DD-PBE0": 3.67, "HISS": 3.58, "HSE06, relaxed": 3.15}, "of_which_the_images'_correction_in_r²SCAN_eV": 0.15, "to_add_for_a_free_energy_eV": {"note": "Those two gases can't be in equilibrium together. In H₂, water sets a far lower potential for O, which wasn't calculated."}}, {"charge": "0", "starting_structures": "12, of which 6 gave electrons to the conduction band", "hydrogen_is": "H on metal", "hydrogen": [{"nearest_O_Å": 2.497, "its_metals": "Zn at 1.64 Å (3 O), Zn at 1.78 Å (4 O)", "Bader_charge_e": -0.44}], "trapped_electrons": {"of_the_highest_filled_level": "Ga with 3 O has 19% (and gains 0.43 e), Zn with 3 O has 18% (and gains 0.23 e)", "closest_of_those_metals": "Ga–Zn at 3.04 Å, against 3.18 in the perfect film"}, "from_the_chosen_site_Å": 1.09, "film's_change": {"furthest_move": "Zn by 0.24 Å"}, "trapped_electrons'_Kohn–Sham_level_eV": {"r²SCAN": -0.05, "HSE06": -0.6, "DD-PBE0": -1.68, "HISS": -1.12, "HSE06, relaxed": -0.64}, "formation_energy_eV": {"r²SCAN": 4.71, "HSE06": 4.67, "DD-PBE0": 4.76, "HISS": 5.06, "HSE06, relaxed": 4.65}}, {"charge": "−1", "starting_structures": "108, of which 52 gave electrons to the conduction band, 3 trapped their charge elsewhere in the film and 6 went to another place or bonding", "hydrogen_is": "H on metal", "hydrogen": [{"nearest_O_Å": 2.743, "its_metals": "Ga at 1.65 Å (3 O), Zn at 1.81 Å (3 O)", "Bader_charge_e": -0.46}], "trapped_electrons": {"of_the_highest_filled_level": "Ga with 3 O has 22% (and gains 0.73 e), Zn with 4 O has 14% (and gains 0.27 e)", "closest_of_those_metals": "Ga–Zn at 2.41 Å, against 2.99 in the perfect film"}, "from_the_chosen_site_Å": 0.39, "film's_change": {"furthest_move": "O by 1.15 Å", "move_over_0.5_Å": "10 O and 1 In", "bonds_broken": "2 In–O, 1 Ga–O and 2 Zn–O", "bonds_made": "4 In–O, 1 Ga–O and 2 Zn–O"}, "atoms_within_3.5_Å_xyz": "H 0.00 0.00 0.00; Ga 1.18 0.06 1.15; Zn -1.11 -1.31 -0.57; Zn -2.09 1.67 -0.38; O 1.04 -1.52 2.03; O 1.09 1.70 1.98; O -2.63 -0.14 -1.20; O 2.88 -0.10 0.43; O -0.57 2.72 -1.04; O -0.69 -1.63 -2.41; O -1.75 -2.56 0.78; Zn 0.37 3.15 0.68; O -2.82 1.16 1.36; O 1.96 2.17 -1.62; O 1.83 -2.69 -1.10", "H's_wavenumbers_cm⁻¹": [1616, 866, 588], "trapped_electrons'_Kohn–Sham_level_eV": {"r²SCAN": 0.01, "HSE06": -0.46, "DD-PBE0": -1.45, "HISS": -0.83, "HSE06, relaxed": -0.67}, "formation_energy_eV": {"r²SCAN": 4.77, "HSE06": 4.73, "DD-PBE0": 4.41, "HISS": 5.02, "HSE06, relaxed": 4.68}, "of_which_the_images'_correction_in_r²SCAN_eV": 0.1, "to_add_for_a_free_energy_eV": {"note": "Those two gases can't be in equilibrium together. In H₂, water sets a far lower potential for O, which wasn't calculated."}}], "level_(+1/−1)_from_the_conduction_edge_eV": {"r²SCAN": 0.89, "HSE06": 0.8, "DD-PBE0": 0.37, "HISS": 0.72, "HSE06, relaxed": 0.77}, "stable_charge_at_the_conduction_edge,_before_any_hop": {"r²SCAN": "+1", "HSE06": "+1", "DD-PBE0": "+1", "HISS": "+1", "HSE06, relaxed": "+1"}, "those_methods_agree_on_it": true, "formation_energy_of_this_site's_vacancy_with_no_H,_before_any_settling_elsewhere,_by_charge_eV": {"+2": {"r²SCAN": 3.39, "HSE06": 3.87, "DD-PBE0": 5.0, "HISS": 4.92, "HSE06, relaxed": 3.93}, "0": {"r²SCAN": 3.65, "HSE06": 3.57, "DD-PBE0": 3.7, "HISS": 3.95, "HSE06, relaxed": 3.53}}, "energy_of_filling_it_from_H₂,_for_each_H,_with_electrons_at_the_conduction_edge_eV": {"from charge 0 to +1": {"r²SCAN": -0.65, "HSE06": -0.45, "DD-PBE0": -0.03, "HISS": -0.37, "HSE06, relaxed": -0.39}, "from charge +2 to +1": {"r²SCAN": -0.39, "HSE06": -0.75, "DD-PBE0": -1.33, "HISS": -1.33, "HSE06, relaxed": -0.79}}, "notes": ["At charge +1, the film doesn't go back once the defect is undone, but in r²SCAN stays 0.22 eV over where it began.", "At charge 0, in r²SCAN and HSE06, the highest filled level lies over the conduction edge or within 0.6 eV of it, so in a larger cell the band may take its electrons.", "At charge −1, in r²SCAN, the highest filled level lies over the conduction edge or within 0.3 eV of it, so in a larger cell the band may take its electrons.", "At charge −1, the film doesn't go back once the defect is undone, but in r²SCAN stays 0.13 eV over where it began."], "note_on_the_runs": "A run of rough relaxations has up to four, with the time of all and the steps of the longest.", "run_times": ["rough r²SCAN relaxations of a search, in our DFT code, 27 runs (168 atoms): 48 to 828 s each on 8 vCPUs (AMD EPYC, Intel Xeon).", "relaxations with a learned potential, and not DFT, 2 runs (168 atoms): 8 to 14 s each on one shared H100.", "rough r²SCAN relaxations of a search, in our DFT code, 56 runs (168 atoms): 117 to 2,658 s each on 4 vCPUs (AMD EPYC, AMD EPYC 9755, Intel Xeon).", "r²SCAN relaxation and single point, in our DFT code, 7 runs (168 atoms): 203 to 507 s each on 8 vCPUs (AMD EPYC, AMD EPYC 9755, Intel Xeon).", "single points in HSE06, DD-PBE0, HISS, with the search for lower states, in our DFT code, 3 runs (168 atoms): 43 to 162 s each on one H100.", "HSE06 relaxation and single point, in our DFT code, 3 runs (168 atoms): 24 to 69 s each on one H100.", "single points in HSE06, DD-PBE0, HISS, with the search for lower states, in our DFT code, 2 runs (168 atoms): 39 to 45 s each on one H200.", "HSE06 relaxation and single point, in our DFT code, 2 runs (168 atoms): 22 to 25 s each on one H200.", "r²SCAN force constants by finite differences, in our DFT code, 3 runs (168 atoms): 180 to 426 s each on 8 vCPUs (AMD EPYC, AMD EPYC 9755).", "the molecule O₂ in each method, in our DFT code (2 atoms): 46 s on one H200.", "the molecule H₂ in each method, in our DFT code (2 atoms): 47 s on one H200.", "single points in r²SCAN, HSE06, DD-PBE0, HISS, with the search for lower states, in our DFT code (168 atoms): 135 s on one H200.", "single points in HSE06, with the search for lower states, in our DFT code (168 atoms): 37 s on one H200."]}